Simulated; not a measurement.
{"formula": "Ca2SnO4", "space_group": "Pccn", "property": "phonon spectrum", "method": {"name": "harmonic phonons by finite displacements in r²SCAN", "program": "Our DFT code for the forces and phonopy 4.13 for the interpolation, with our own scripts for the force constants and sums", "known_error": "In our tests of r²SCAN, 11 of 136 crystals with a measured structure had an imaginary mode, and in 7 crystals whose lowest mode was at 20i to 73i cm⁻¹, VASP's lay within 9 cm⁻¹ of it."}, "notes": ["The force constants are from frozen waves at 8 distinct wavevectors, on a superlattice that is at least 11 Å across.", "The LO–TO splitting is from Born charges and ε∞ found by perturbation theory in our DFT code with r²SCAN.", "The zone's boundary is listed only where a wave doubles the cell.", "The dispersion's lines are in the reciprocal axes of the conventional cell, and run from Γ up to the wave that doubles the primitive cell. A point with * is interpolated, which is least sure for the lowest branches, and can make a real mode imaginary. At ζ = 0 the longitudinal modes have their shift for that direction.", "A negative frequency is an imaginary one.", "Wavevectors q are in the reciprocal axes of the conventional cell.", "The values leave out spin–orbit coupling.", "The remaining notes are on the crystal's structure and ground state.", "The gap in r²SCAN is typically 20 to 30% too narrow, by our tests."], "caution": "Some of these results are doubtful; see the notes after them.", "structure": {"cell": {"a": 5.702, "b": 5.728, "c": 11.631}, "sites": [["Ca", "8e", 0.0282, 0.0189, 0.3499], ["Sn", "4a", 0, 0, 0], ["O", "4c", 0.25, 0.25, 0.0458], ["O", "4d", 0.25, 0.75, 0.4855], ["O", "8e", 0.0504, 0.0766, 0.8307]], "relaxed_in": "r²SCAN", "starting_structure": "a guess, made by putting other elements into another crystal's structure, and relaxing or resizing it with learned potentials"}, "values": {"has_imaginary_modes": true, "most_imaginary_frequency_cm-1": -109, "most_imaginary_at": "Γ", "highest_frequency_cm-1": 775, "optical_frequencies_at_gamma_cm-1": [-109, -108, 63, 80, 81, 121, 139, 143, 143, 144, 145, 146, 161, 165, 167, 176, 180, 181, 183, 186, 188, 200, 200, 208, 217, 219, 222, 223, 224, 226, 228, 239, 240, 240, 247, 247, 257, 263, 269, 270, 272, 281, 281, 282, 293, 295, 298, 300, 322, 326, 327, 334, 351, 351, 352, 355, 384, 384, 385, 393, 398, 404, 433, 435, 435, 517, 520, 549, 550, 579, 581, 592, 596, 596, 600, 633, 688, 717, 717, 767, 767], "frequencies_at_zone_boundary_cm-1": {"q = (0, 0, 1/2)": [-109, -109, 52, 52, 53, 53, 86, 86, 107, 107, 139, 139, 153, 153, 157, 157, 172, 172, 172, 172, 179, 179, 192, 192, 206, 206, 206, 206, 211, 211, 226, 226, 232, 232, 241, 241, 243, 243, 258, 258, 269, 269, 279, 279, 284, 284, 290, 290, 294, 294, 305, 305, 328, 328, 340, 340, 353, 353, 384, 384, 392, 392, 405, 405, 430, 430, 435, 435, 514, 514, 548, 548, 583, 583, 596, 596, 614, 614, 703, 703, 717, 717, 767, 767], "q = (1/2, 1/2, 0)": [46, 46, 87, 87, 109, 109, 126, 126, 127, 127, 130, 130, 137, 137, 150, 150, 155, 155, 159, 159, 164, 164, 178, 178, 188, 188, 200, 200, 214, 214, 234, 234, 237, 237, 243, 243, 249, 249, 254, 254, 269, 269, 274, 274, 294, 294, 298, 298, 310, 310, 322, 322, 333, 333, 333, 333, 350, 350, 365, 365, 422, 422, 427, 427, 434, 434, 439, 439, 541, 541, 562, 562, 587, 587, 596, 596, 598, 598, 682, 682, 717, 717, 771, 771], "q = (1/2, 1/2, 1/2)": [53, 53, 87, 87, 109, 109, 116, 116, 120, 120, 141, 141, 143, 143, 148, 148, 152, 152, 161, 161, 164, 164, 170, 170, 182, 182, 207, 207, 221, 221, 236, 236, 239, 239, 246, 246, 249, 249, 257, 257, 277, 277, 280, 280, 283, 283, 287, 287, 312, 312, 317, 317, 317, 317, 328, 328, 364, 364, 374, 374, 413, 413, 430, 430, 441, 441, 446, 446, 529, 529, 552, 552, 592, 592, 598, 598, 604, 604, 681, 681, 717, 717, 771, 771], "q = (1/2, 0, 0)": [68, 68, 73, 73, 96, 96, 103, 103, 121, 121, 142, 142, 144, 144, 148, 148, 164, 164, 167, 167, 174, 174, 178, 178, 190, 190, 201, 201, 203, 203, 233, 233, 254, 254, 255, 255, 259, 259, 262, 262, 270, 270, 279, 279, 281, 281, 291, 291, 303, 303, 325, 325, 342, 342, 351, 351, 352, 352, 359, 359, 397, 397, 405, 405, 430, 430, 435, 435, 549, 549, 558, 558, 586, 586, 602, 602, 603, 603, 612, 612, 763, 763, 765, 765], "q = (0, 1/2, 0)": [69, 69, 77, 77, 83, 83, 93, 93, 129, 129, 135, 135, 136, 136, 142, 142, 154, 154, 170, 170, 182, 182, 185, 185, 188, 188, 193, 193, 206, 206, 210, 210, 225, 225, 232, 232, 239, 239, 252, 252, 268, 268, 281, 281, 289, 289, 300, 300, 307, 307, 326, 326, 339, 339, 340, 340, 355, 355, 356, 356, 400, 400, 403, 403, 449, 449, 463, 463, 554, 554, 557, 557, 590, 590, 595, 595, 600, 600, 606, 606, 765, 765, 768, 768], "q = (1/2, 0, 1/2)": [70, 70, 70, 70, 101, 101, 101, 101, 129, 129, 129, 129, 147, 147, 147, 147, 164, 164, 164, 164, 178, 178, 178, 178, 204, 204, 204, 204, 210, 210, 210, 210, 244, 244, 244, 244, 265, 265, 265, 265, 277, 277, 277, 277, 293, 293, 293, 293, 307, 307, 307, 307, 347, 347, 347, 347, 357, 357, 357, 357, 403, 403, 403, 403, 433, 433, 433, 433, 545, 545, 545, 545, 598, 598, 598, 598, 610, 610, 610, 610, 764, 764, 764, 764], "q = (0, 1/2, 1/2)": [72, 72, 72, 72, 87, 87, 87, 87, 132, 132, 132, 132, 144, 144, 144, 144, 164, 164, 164, 164, 179, 179, 179, 179, 190, 190, 190, 190, 210, 210, 210, 210, 229, 229, 229, 229, 243, 243, 243, 243, 272, 272, 272, 272, 296, 296, 296, 296, 316, 316, 316, 316, 342, 342, 342, 342, 353, 353, 353, 353, 405, 405, 405, 405, 456, 456, 456, 456, 547, 547, 547, 547, 595, 595, 595, 595, 606, 606, 606, 606, 767, 767, 767, 767]}, "dispersion_cm-1": {"(ζ, 0, 0)": {"ζ = 0": [-109, -108, 0, 0, 0, 63, 80, 81, 121, 139, 143, 143, 145, 146, 149, 161, 165, 167, 176, 181, 183, 186, 188, 197, 200, 200, 208, 219, 220, 222, 223, 226, 228, 236, 239, 240, 240, 247, 247, 257, 263, 269, 272, 281, 281, 282, 293, 295, 298, 300, 322, 326, 327, 334, 351, 351, 352, 355, 384, 384, 385, 393, 398, 404, 433, 435, 435, 440, 517, 520, 549, 550, 579, 581, 592, 596, 600, 630, 633, 688, 717, 761, 767, 767], "ζ = 1/4*": [-46, -41, 56, 59, 67, 86, 95, 96, 109, 124, 129, 132, 139, 147, 152, 157, 161, 161, 172, 172, 174, 184, 188, 192, 193, 195, 203, 208, 213, 222, 226, 232, 235, 244, 246, 247, 253, 255, 258, 260, 263, 271, 273, 279, 282, 287, 290, 295, 300, 318, 323, 328, 328, 336, 344, 346, 355, 357, 365, 370, 393, 394, 403, 410, 431, 431, 434, 439, 527, 533, 566, 569, 577, 578, 589, 589, 591, 622, 626, 653, 746, 762, 766, 766], "ζ = 1/2": [68, 68, 73, 73, 96, 96, 103, 103, 121, 121, 142, 142, 144, 144, 148, 148, 164, 164, 167, 167, 174, 174, 178, 178, 190, 190, 201, 201, 203, 203, 233, 233, 254, 254, 255, 255, 259, 259, 262, 262, 270, 270, 279, 279, 281, 281, 291, 291, 303, 303, 325, 325, 342, 342, 351, 351, 352, 352, 359, 359, 397, 397, 405, 405, 430, 430, 435, 435, 549, 549, 558, 558, 586, 586, 602, 602, 603, 603, 612, 612, 763, 763, 765, 765]}, "(0, ζ, 0)": {"ζ = 0": [-109, -108, 0, 0, 0, 63, 80, 81, 121, 139, 143, 143, 143, 146, 150, 161, 165, 167, 179, 180, 181, 183, 188, 193, 200, 200, 208, 217, 219, 222, 223, 224, 228, 232, 239, 240, 240, 247, 248, 257, 263, 269, 270, 281, 281, 282, 282, 293, 295, 300, 304, 322, 327, 334, 351, 351, 352, 355, 384, 384, 385, 393, 398, 404, 433, 435, 435, 484, 517, 520, 549, 550, 579, 581, 592, 596, 600, 621, 633, 688, 717, 767, 767, 767], "ζ = 1/4*": [-59, -53, 53, 53, 65, 88, 96, 100, 109, 120, 122, 142, 143, 144, 155, 156, 160, 164, 166, 175, 175, 176, 178, 185, 188, 189, 196, 205, 210, 213, 226, 227, 227, 229, 234, 238, 243, 246, 258, 260, 268, 271, 276, 277, 284, 287, 288, 300, 304, 310, 312, 317, 325, 333, 334, 351, 357, 360, 366, 367, 390, 400, 406, 407, 439, 443, 447, 479, 530, 530, 565, 566, 577, 579, 588, 591, 593, 616, 623, 647, 749, 767, 767, 768], "ζ = 1/2": [69, 69, 77, 77, 83, 83, 93, 93, 129, 129, 135, 135, 136, 136, 142, 142, 154, 154, 170, 170, 182, 182, 185, 185, 188, 188, 193, 193, 206, 206, 210, 210, 225, 225, 232, 232, 239, 239, 252, 252, 268, 268, 281, 281, 289, 289, 300, 300, 307, 307, 326, 326, 339, 339, 340, 340, 355, 355, 356, 356, 400, 400, 403, 403, 449, 449, 463, 463, 554, 554, 557, 557, 590, 590, 595, 595, 600, 600, 606, 606, 765, 765, 768, 768]}, "(0, 0, ζ)": {"ζ = 0": [-109, -108, 0, 0, 0, 63, 80, 81, 121, 139, 143, 143, 143, 145, 146, 161, 165, 167, 176, 180, 181, 183, 186, 198, 200, 200, 208, 217, 222, 223, 224, 226, 228, 239, 240, 240, 245, 247, 253, 257, 263, 269, 270, 272, 281, 281, 282, 293, 295, 298, 303, 322, 326, 327, 334, 351, 352, 355, 384, 384, 385, 393, 398, 404, 425, 433, 435, 436, 517, 520, 549, 550, 579, 581, 596, 596, 600, 633, 688, 713, 717, 717, 767, 767], "ζ = 1/4*": [-109, -108, 27, 28, 45, 72, 73, 77, 118, 124, 141, 146, 149, 150, 151, 152, 164, 174, 175, 175, 182, 183, 185, 198, 200, 202, 207, 213, 213, 220, 224, 227, 231, 235, 238, 240, 244, 249, 252, 262, 266, 270, 272, 276, 282, 284, 284, 291, 295, 297, 301, 316, 327, 327, 336, 347, 351, 354, 384, 385, 387, 396, 399, 406, 426, 432, 435, 435, 515, 517, 549, 549, 581, 582, 596, 596, 604, 627, 693, 710, 717, 717, 767, 767], "ζ = 1/2": [-109, -109, 52, 52, 53, 53, 86, 86, 107, 107, 139, 139, 153, 153, 157, 157, 172, 172, 172, 172, 179, 179, 192, 192, 206, 206, 206, 206, 211, 211, 226, 226, 232, 232, 241, 241, 243, 243, 258, 258, 269, 269, 279, 279, 284, 284, 290, 290, 294, 294, 305, 305, 328, 328, 340, 340, 353, 353, 384, 384, 392, 392, 405, 405, 430, 430, 435, 435, 514, 514, 548, 548, 583, 583, 596, 596, 614, 614, 703, 703, 717, 717, 767, 767]}}, "density_of_states": {"bin_width_cm-1": 40, "percent_of_modes": [0, 4, 6, 10, 12, 9, 10, 10, 8, 3, 6, 3, 0, 3, 6, 3, 1, 1, 2, 3], "percent_imaginary": 0.6}, "mean_frequency_cm-1": null, "zero_point_energy_meV_per_atom": null, "vibrational_entropy_J_per_K_mol_atoms": null, "isochoric_heat_capacity_J_per_K_mol_atoms": null}, "ground_state": {"method": "r²SCAN", "program": "our DFT code", "energy_above_hull_meV_per_atom": 74, "magnetic_order": "none"}, "notes_on_the_results": {"notes": ["There are imaginary modes at 2 of the 8 wavevectors that were calculated. The lowest calculated mode is 109i cm⁻¹ at Γ. It has 92% of its kinetic energy on O. O moves furthest. So the crystal would distort at 0 K, unless zero-point motion prevents it. Heat can make such a structure stable, which harmonic phonons can't show.", "The optical frequencies at Γ are without the shift of the longitudinal modes, which takes none above the highest.", "The sums over the modes don't count as values, since they need every mode to be real. With every imaginary mode, which is 0.6% of all, taken as a real one of the same size, the sums over the zone give a mean frequency of 315 cm⁻¹, a zero-point energy of 58.7 meV per atom, and at 298 K an entropy of 21.7 and a heat capacity of 20.1 J/(K·mol of atoms). The lowest gap in the spectrum runs from 484 to 514 cm⁻¹.", "The remaining notes are on the crystal's structure and ground state.", "The crystal lies 74 meV per atom above another structure of this formula, a measured one (COD 1529022) in space group Pbam."]}, "run_times": {"this_property": ["Our DFT code, r²SCAN single point (28 atoms, 32 k-points): 41 s on 4 vCPUs (Intel Xeon).", "Our DFT code, r²SCAN single point, 105 runs: from 9 s (28 atoms, 32 k-points) to 51 s (56 atoms, 16 k-points) on 16 vCPUs (Intel Xeon), summing to 44 min.", "Our DFT code, r²SCAN DFPT permittivity and Born charges with their ground state (28 atoms, 24 k-points, further k-points of its own for the field's response): 36 s on 16 vCPUs (Intel Xeon).", "phonopy, phonon spectrum and thermal properties from given force constants (28 atoms): 6 s on 4 vCPUs (AMD EPYC).", "phonopy, phonon density of states from given force constants (28 atoms): 3 s on 4 vCPUs (AMD EPYC).", "phonopy, phonon dispersion from given force constants (28 atoms): 2 s on 4 vCPUs (AMD EPYC).", "Together these used 12 vCPU-hours."]}}